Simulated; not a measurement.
{"formula": "Nd2Co2Al", "space_group": "Immm", "property": "phonon-limited electrical resistivity", "method": {"name": "An attempt at harmonic phonons and their coupling to each spin's electrons by linear response in PBEsol, without spin–orbit coupling", "program": "our DFT code", "known_error": "It leaves out magnons and disorder of the spins, and in our tests it gave 0.24 to 0.79 times the measured resistivities of seven magnets that are ordered at 300 K, and Fe's current a polarisation of 21%, against 77% measured in a film (arXiv:2412.20531), but no crystal in those tests has 4f moments."}, "notes": ["It's in PBEsol since we don't run r²SCAN's linear response on magnets.", "The remaining notes are on the crystal's structure and ground state.", "Nd is calculated as trivalent, with its 4f electrons held in the core, so their moment and levels are left out. Its PAW file is pslibrary's, regenerated with an added f projector that was set by agreement with VASP.", "r²SCAN puts the magnetic metals Cr, Fe and Co too low in energy beside many of their compounds, so one that has been made can seem unstable, most of all where that element is among its competing phases.", "r²SCAN can give a metal moments that are too large, or that the real one lacks, and can choose the wrong order."], "values": {"resistivity_300K_microohm_cm": null}, "structure": {"cell": {"a": 4.292, "b": 5.156, "c": 9.285}, "sites": [["Nd", "4i", 0, 0, 0.3069], ["Co", "4g", 0, 0.2666, 0], ["Al", "2b", 0, 0.5, 0.5]], "relaxed_in": "r²SCAN", "starting_structure": "a calculated one from the Materials Project"}, "ground_state": {"method": "r²SCAN", "program": "our DFT code", "energy_above_hull_meV_per_atom": 76, "magnetic_order_without_4f_moments": "ferromagnetic"}, "notes_on_the_results": {"notes": ["No value is given. PBEsol loses its moments, so the response would be of another state than the ground state's. Either state may be the real one."]}, "run_times": {"this_property": ["Our DFT code, PBEsol single point, 3 runs (5 atoms): from 5 s (96 k-points, spin-polarised) to 25 s (1,080 k-points, spin-polarised) on 4 vCPUs (AMD EPYC), summing to 39 s.", "Our DFT code, PBEsol relaxation, 2 runs (5 atoms): 52 s (480 k-points, 8 steps) and 89 s (432 k-points, spin-polarised, 10 steps) on 4 vCPUs.", "Together these used 12 vCPU-minutes."]}}